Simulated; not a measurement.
{"formula": "Cs2P3", "space_group": "Fmmm", "property": "orbital make-up of the electronic states", "method": {"name": "r²SCAN+rVV10, with Löwdin's projections of the states", "program": "our DFT code", "known_error": "In our tests on 61 crystals, our DFT code and VASP agreed within 0.05 eV on a centre and 1 point on a share nine times in ten, but another choice of orbitals often changes a share by 10 to 60% of itself, and typically moves a centre by 0.1 eV, or by 0.3 for an early metal's d and 0.7 for a metal's p."}, "notes": ["Our DFT code projects the states on free atoms' orbitals, made orthogonal by Löwdin's method, and our own script averages over energy, so counts and shares are approximate.", "A shell's centre is the mean energy of the middle 80% of its filled states, over all its element's atoms, and its marks are the means around their 10% and 90% points. Its count includes its share of the bonds, so a formally empty shell has one too.", "Energies are from the valence-band top, and states are counted down to −17 eV. A shell may have gaps between its marks, so its centre is a mean and needn't be a level. Weight in a distant band can pull a mark far out, and the centre too.", "The shares of the highest filled and the lowest empty state are means over any states that are degenerate with them. Those within 0.3 eV can differ, since a flatter band nearby can outweigh that state.", "The rest of the states lies in shells that aren't named, such as most elements' outer s, or in no orbital, as between the atoms. At the lowest empty state it is so large that the named shells are a poor description. Most metals' empty p shells aren't projected on, so their neighbours' counts and shares take in part of that weight.", "The empty d shell of Cs isn't projected on, so the other atoms' shares take in part of that weight.", "These states are calculated without spin–orbit coupling, which would split Cs 5p."], "caution": "The crystal's structure or ground state is in some doubt; see the notes after the results.", "values": {"filled_shells": {"Cs 5p": {"electrons_per_atom": 6.0, "centre_eV": -9.47, "lower_mark_eV": -9.9, "upper_mark_eV": -9.1}, "P 3p": {"electrons_per_atom": 3.8, "centre_eV": -3.38, "lower_mark_eV": -9.1, "upper_mark_eV": -0.7}}, "shares_within_0.3_eV_of_the_valence_band_top_percent": {"P 3p": 91, "the rest": 9}, "shares_within_0.3_eV_of_the_conduction_band_bottom_percent": {"P 3p": 64, "the rest": 36}, "shares_of_the_highest_filled_state_percent": {"P 3p": 93, "the rest": 7}, "shares_of_the_lowest_empty_state_percent": {"P 3p": 42, "the rest": 58}}, "structure": {"cell": {"a": 9.389, "b": 9.996, "c": 14.922}, "sites": [["Cs", "8f", 0.25, 0.25, 0.25], ["Cs", "8h", 0, 0.2135, 0], ["P", "8i", 0, 0, 0.355], ["P", "16n", 0.1977, 0, 0.428]], "relaxed_in": "r²SCAN+rVV10", "starting_structure": "a measured one from the Crystallography Open Database"}, "ground_state": {"method": "r²SCAN+rVV10", "program": "our DFT code", "energy_above_hull_meV_per_atom": 0, "magnetic_order": "none"}, "notes_on_the_results": {"notes": ["The highest energy at which Cs 5p holds most of the states is −8.87 eV, and the next band begins 3.00 eV above that.", "The remaining notes are on the crystal's structure and ground state.", "At its size, the gap in r²SCAN+rVV10 is typically 20 to 40% too narrow, by our tests, and can be under half the real one."]}, "run_times": {"this_property": ["Our DFT code, r²SCAN+rVV10 single point with density of states (10 atoms, 4×4×4 k-mesh, 9×9×9 k-mesh for the density of states): 18 s on 16 vCPUs (AMD EPYC)."]}}